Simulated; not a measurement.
{"formula": "Fr2MnTe2", "space_group": "Ibam", "property": "refractive index and optical absorption", "method": {"name": "r²SCAN+rVV10 by independent particles, moved to HSE06's gap, without excitons, local fields, phonons or spin–orbit coupling", "program": "dft", "known_error": "We have no test on magnets, and in our tests on 54 other crystals with direct gaps over 1.2 eV, it missed the refractive index measured below the gap by 3% on average."}, "notes": ["In a magnet one shift for all transitions is crude, and those within an ion's own shell, which colour many such crystals, are missing. If p, d or f levels of Te form a band edge, spin–orbit coupling mixes them, which can shrink the spread between polarisations.", "Spin–orbit coupling, which is left out, narrows the band gap by an estimated 0.13 eV, and may move the onsets by as much.", "The onsets share the error of HSE06's gap. In our tests on eight chalcogenides of divalent manganese, HSE06 missed the measured gap by 0.3 eV on average, and was about 1 eV too narrow in the one oxide.", "The remaining notes are on the crystal's structure and ground state.", "Nearly all the compounds of Fr from which the hull is built are copies of like elements' compounds, so a missing competing phase is likelier than usual.", "Without a U, the gap in r²SCAN+rVV10 of a compound with moments on an open d shell can be several times too narrow.", "With spin–orbit coupling a gap in r²SCAN+rVV10 is usually too narrow, so it needn't be nearer the real one than the gap without.", "r²SCAN+rVV10 can choose the wrong magnetic order, or give one to a crystal that really has none."], "values": {"refractive_index_at_long_wavelengths": 2.19, "electronic_permittivity": 4.78, "refractive_index_at_589_nm": 2.36, "refractive_index_at_589_nm_by_polarisation": {"along a": 2.29, "along b": 2.31, "along c": 2.46}, "birefringence_at_long_wavelengths": 0.121, "birefringence_at_589_nm": 0.173, "abbe_number": 8.1, "onset_of_direct_absorption_at_1_per_μm_eV": 2.96, "onset_above_band_gap_eV": 0.25, "onset_of_direct_absorption_at_10_per_μm_eV": 3.18, "direct_absorption_at_589_nm_per_μm": 0, "efficiency_of_an_ideal_solar_cell_0.5_μm_thick_by_direct_absorption_percent": 4.7}, "structure": {"cell": {"a": 8.026, "b": 15.49, "c": 7.142}, "sites": [["Fr", "8j", 0.1666, 0.3527, 0], ["Mn", "4a", 0, 0, 0.25], ["Te", "8j", 0.1796, 0.0983, 0]], "relaxed_in": "r²SCAN+rVV10", "starting_structure": "a guess, made by putting other elements into another crystal's structure, with its cell estimated from like compounds, by learned potentials and a fit to DFT's volumes"}, "ground_state": {"method": "r²SCAN+rVV10", "program": "dft", "energy_above_hull_meV_per_atom": 0, "magnetic_order": "antiferromagnetic"}, "notes_on_the_results": {"notes": ["Every transition is moved up by 0.50 eV, which makes the least direct gap 2.90 eV, as in HSE06. The band gap in HSE06 is 2.71 eV, and without phonons nothing is absorbed between the two.", "The transition across r²SCAN+rVV10's least direct gap, at Γ, is allowed: its Kane energy 2|p|²/m is 1.59 eV, as a mean over polarisations (4.8 along a, 0.00 along b and 0.00 along c). Another strong transition lies only 0.05 eV higher, and isn't counted.", "Some polarisation reaches 1 per μm at 2.91 eV, and at 3.09 eV all of them do, a spread of 0.18 eV. By axis, it is first reached at 2.91 eV along a, 2.96 eV along b and 3.09 eV along c.", "Up to 10 eV, the mean ε₂, smoothed by 0.1 eV, has 5 peaks, of which the lowest in energy and the most prominent are 4.7 at 3.6 eV, 5.5 at 4.4 eV, 5.4 at 5.7 eV and 5.6 at 6.3 eV.", "Sunlight (AM1.5G) offers 3.9 mA/cm² above the band gap of 2.71 eV, of which a film 500 nm thick on a mirror, with no reflection at its front, absorbs 2.1 by direct transitions. With only the radiative loss of a perfect absorber with that gap, a film's efficiency would be 4.7%."]}, "run_times": {"this_property": ["HSE06 single point with band energies (10 atoms, 16 k-points, bands at 5 k-points, spin-polarised): 57 s on 32 vCPUs (Intel Xeon).", "PBEsol+U single point (10 atoms, 9 k-points, spin-polarised): 21 s on 4 vCPUs (Intel Xeon).", "HSE06 single point (10 atoms, 16 k-points, spin-polarised): 30 s on 16 vCPUs (Intel Xeon).", "r²SCAN+rVV10 single point with independent-particle optics, 2 runs (10 atoms, 96 k-points, spin-polarised): 67 s (1 k-point for the optics, 34 empty bands) and 12 min (83 empty bands, k·p interpolation between the k-points) on 16 vCPUs (Intel Xeon).", "Together these used 4.1 vCPU-hours."]}}